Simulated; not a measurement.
{"formula": "Zr2Rh4Ir2B", "space_group": "I4/mmm", "property": "Bader charges", "method": {"name": "r²SCAN, with Bader's analysis of the density", "program": "our DFT code", "known_error": "In our tests on over 100 crystals, our DFT code's and VASP's mean charges of an element differed by 0.01 e in the median, and by about 0.3 e at most, in perchlorates, where our DFT code's match a calculation with all the electrons."}, "notes": ["A Bader charge is not an oxidation state: in a salt it's usually smaller, and in an alloy it also counts how the atoms share the space.", "Our own script averages the atoms' charges, and gives any maximum of the density on a bond between two like atoms of a non-metal or metalloid to those atoms.", "Electrons between the atoms, as in an electride, count as an atom's unless the density has a maximum there.", "The values leave out spin–orbit coupling."], "values": {"mean_charges_e": {"Zr": 1.84, "Rh": -0.52, "Ir": -0.9, "B": 0.2}, "mean_basin_volumes_Å3": {"Zr": 11.9, "Rh": 15.9, "Ir": 18.4, "B": 5.5}}, "structure": {"cell": {"a": 5.682, "c": 8.032}, "sites": [["Zr", "4d", 0, 0.5, 0.25], ["Rh", "8h", 0.2578, 0.2578, 0], ["Ir", "4e", 0, 0, 0.2568], ["B", "2a", 0, 0, 0]], "relaxed_in": "r²SCAN", "starting_structure": "a calculated one from the Alexandria database"}, "ground_state": {"method": "r²SCAN", "program": "our DFT code", "energy_above_hull_meV_per_atom": 0, "magnetic_order": "none"}, "run_times": {"this_property": ["Our DFT code, r²SCAN single point with Bader charges (9 atoms, 9×9×9 k-mesh): 25 s on 4 vCPUs (AMD EPYC)."]}}